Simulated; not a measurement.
{"formula": "BaCoF4", "space_group": "Cc", "property": "phonon spectrum", "method": {"name": "harmonic phonons by finite displacements in r²SCAN+U", "program": "Our DFT code for the forces and phonopy 4.13 for the interpolation, with our own scripts for the force constants and sums", "known_error": "In our tests of r²SCAN, 11 of 136 crystals with a measured structure had an imaginary mode, and in 7 crystals whose lowest mode was at 20i to 73i cm⁻¹, VASP's lay within 9 cm⁻¹ of it."}, "notes": ["Its magnetic state has less symmetry than its space group, as has any distortion that comes with it, which can split modes, and where it makes two kinds of one named point, the softer is listed.", "The LO–TO splitting is from Born charges and ε∞ found by perturbation theory in our DFT code with PBEsol+U, on the crystal as relaxed in PBEsol+U, with a U of 3.32 eV on Co, so the longitudinal modes and the highest frequency are less sure than the rest.", "The optical frequencies at Γ are without the shift of the longitudinal modes.", "The zone's boundary is listed only where a wave doubles the cell.", "A negative frequency is an imaginary one.", "Wavevectors q are in the reciprocal axes of the conventional cell. After ≡ comes the shortest equivalent one.", "The remaining notes are on the crystal's structure and ground state.", "In our tests on five chlorides and bromides, the gap in r²SCAN with a U was up to 1.5 eV too narrow. We have tested no fluoride, whose gap may be several eV too narrow.", "r²SCAN+U can choose the wrong magnetic order, or give one to a crystal that really has none.", "With a U, an order of the d orbitals can distort a crystal far more than it really does."], "caution": "Some of these results are doubtful; see the notes after them.", "structure": {"cell": {"a": 4.2, "b": 14.545, "c": 5.871, "beta": 90.08}, "sites": [["Ba", "4a", 0, 0.1463, 0], ["Co", "4a", 0.0032, 0.412, 0.9578], ["F", "4a", 0.0001, 0.3335, 0.2349], ["F", "4a", 0.0028, 0.0781, 0.4493], ["F", "4a", 0.0071, 0.4714, 0.6397], ["F", "4a", 0.4976, 0.2004, 0.2588]], "relaxed_in": "r²SCAN+U (U = 2.3 eV on Co)", "starting_structure": "a measured one from the Crystallography Open Database"}, "values": {"has_imaginary_modes": null, "highest_frequency_cm-1": 507, "optical_frequencies_at_gamma_cm-1": [49, 71, 80, 89, 91, 115, 132, 139, 148, 157, 172, 183, 189, 196, 197, 200, 211, 222, 231, 244, 246, 256, 256, 285, 317, 319, 345, 353, 384, 407, 433, 447, 489], "highest_longitudinal_frequency_at_gamma_cm-1": 506, "frequencies_at_zone_boundary_cm-1": {"q = (1/2, 1/2, 1/2)": [-9, 11, 78, 81, 99, 103, 111, 114, 122, 124, 149, 151, 162, 165, 184, 192, 202, 206, 220, 223, 242, 244, 252, 260, 264, 268, 286, 289, 322, 323, 373, 375, 410, 410, 489, 489], "q = (1/2, 1/2, 0)": [33, 46, 75, 88, 92, 109, 113, 115, 124, 126, 133, 153, 159, 178, 188, 191, 197, 210, 216, 225, 232, 238, 248, 249, 259, 271, 289, 295, 328, 334, 353, 379, 407, 447, 452, 502], "q = (1, 0, 0) ≡ (0, 1, 0)": [37, 51, 51, 52, 72, 80, 91, 94, 119, 131, 138, 144, 160, 167, 190, 191, 198, 199, 204, 208, 226, 239, 246, 255, 256, 257, 296, 315, 344, 348, 354, 369, 438, 438, 459, 507], "q = (0, 0, 1/2)": [50, 50, 71, 71, 74, 74, 95, 95, 112, 112, 139, 139, 165, 165, 188, 188, 205, 205, 211, 211, 217, 217, 252, 252, 257, 257, 310, 310, 349, 349, 376, 376, 424, 424, 489, 489], "q = (1, 0, 1/2) ≡ (0, 1, 1/2)": [54, 54, 69, 70, 74, 74, 104, 104, 109, 109, 144, 144, 163, 163, 191, 191, 202, 202, 213, 213, 217, 217, 251, 251, 258, 258, 302, 302, 349, 349, 389, 389, 416, 416, 486, 486]}, "dispersion_cm-1": {"(ζ, 0, 0)": {"ζ = 0": [0, 0, 0, 49, 72, 80, 89, 91, 120, 132, 139, 148, 157, 172, 183, 189, 197, 197, 200, 217, 231, 244, 246, 250, 257, 285, 306, 317, 319, 345, 384, 407, 426, 436, 447, 489], "ζ = 1/2*": [33, 45, 75, 84, 102, 103, 111, 116, 123, 129, 132, 151, 163, 177, 187, 188, 198, 214, 215, 224, 231, 238, 247, 250, 259, 275, 281, 300, 324, 336, 356, 378, 407, 447, 452, 502], "ζ = 1": [37, 51, 51, 52, 72, 80, 91, 94, 119, 131, 138, 144, 160, 167, 190, 191, 198, 199, 204, 208, 226, 239, 246, 255, 256, 257, 296, 315, 344, 348, 354, 369, 438, 438, 459, 507]}, "(0, ζ, 0)": {"ζ = 0": [0, 0, 0, 71, 71, 80, 91, 108, 115, 132, 139, 156, 157, 173, 183, 189, 196, 198, 200, 211, 222, 243, 246, 256, 256, 262, 285, 317, 332, 345, 353, 396, 433, 446, 447, 506], "ζ = 1/2*": [22, 27, 42, 64, 71, 77, 90, 105, 117, 132, 138, 151, 158, 170, 186, 191, 196, 198, 203, 210, 224, 238, 249, 256, 256, 259, 291, 317, 337, 345, 354, 385, 435, 441, 455, 507], "ζ = 1": [37, 51, 51, 52, 72, 80, 91, 94, 119, 131, 138, 144, 160, 167, 190, 191, 198, 199, 204, 208, 226, 239, 246, 255, 256, 257, 296, 315, 344, 348, 354, 369, 438, 438, 459, 507]}, "(0, 0, ζ)": {"ζ = 0": [0, 0, 0, 49, 75, 80, 89, 94, 115, 132, 146, 148, 172, 180, 183, 189, 197, 197, 200, 212, 224, 231, 244, 252, 256, 257, 306, 319, 344, 345, 353, 384, 407, 438, 489, 499], "ζ = 1/4*": [28, 39, 53, 60, 66, 80, 87, 101, 113, 123, 136, 150, 169, 171, 186, 188, 199, 201, 203, 212, 222, 227, 246, 254, 257, 257, 308, 314, 347, 351, 357, 385, 414, 433, 487, 496], "ζ = 1/2": [50, 50, 71, 71, 74, 74, 95, 95, 112, 112, 139, 139, 165, 165, 188, 188, 205, 205, 211, 211, 217, 217, 252, 252, 257, 257, 310, 310, 349, 349, 376, 376, 424, 424, 489, 489]}}, "density_of_states": {"bin_width_cm-1": 40, "percent_of_modes": [3, 9, 11, 12, 13, 13, 12, 6, 6, 4, 5, 2, 4], "percent_imaginary": "<0.1"}, "mean_frequency_cm-1": null, "zero_point_energy_meV_per_atom": null, "vibrational_entropy_J_per_K_mol_atoms": null, "isochoric_heat_capacity_J_per_K_mol_atoms": null}, "ground_state": {"method": "r²SCAN+U", "program": "our DFT code", "energy_above_hull_meV_per_atom": 2, "magnetic_order": "antiferromagnetic"}, "notes_on_the_results": {"notes": ["The force constants are from frozen waves at 12 distinct wavevectors, on a superlattice that is at least 11 Å across. One more wave was calculated, where the interpolation was imaginary.", "It isn't settled whether any mode is imaginary. The lowest calculated mode is 9i cm⁻¹ at q = (1/2, 1/2, 1/2). That mode's stiffness is within the calculation's noise of zero. It has 71% of its kinetic energy on Ba and 28% on F. F moves furthest.", "The sums over the modes don't count as values, since they need every mode to be real, which is in doubt. With every imaginary mode taken as a real one of the same size, the sums over the zone give a mean frequency of 222 cm⁻¹, a zero-point energy of 41.3 meV per atom, and at 298 K an entropy of 29.3 and a heat capacity of 22.2 J/(K·mol of atoms).", "The forces are those of its calculated antiferromagnetic order at 0 K.", "Its d or f orbitals are ordered, and how its modes split depends on which of their states the search found.", "The dispersion's lines are in the reciprocal axes of the conventional cell, and run from Γ up to the wave that doubles the primitive cell. A point with * is interpolated, which is least sure for the lowest branches, and can make a real mode imaginary. At ζ = 0 the longitudinal modes have their shift for that direction. The moments make some equivalent directions unlike. Each line is only one of those, and its indices don't say which. Here the interpolation may well make the lowest modes too soft.", "The remaining notes are on the crystal's structure and ground state.", "The crystal's structure is within 0.1 Å of space group Cmc2_1.", "The crystal's relaxation began in space group Cmc2_1 with 12 atoms in the primitive cell, and didn't keep that symmetry."]}, "run_times": {"this_property": ["Our DFT code, r²SCAN+U single point, 469 runs (spin-polarised): from 12 s (24 atoms, 32 k-points) to 2.3 min (48 atoms, 16 k-points) on 16 vCPUs, summing to 5.4 h.", "Our DFT code, PBEsol+U single point, 4 runs (24 atoms, spin-polarised): from 21 s (18 k-points, light settings) to 33 s (24 k-points) on 4 vCPUs (AMD EPYC), summing to 1.9 min.", "Our DFT code, PBEsol+U search for the lowest filling of the orbitals, 2 runs (24 atoms, 8 k-points, spin-polarised, light settings): 30 s to 2.6 min each on 4 vCPUs (AMD EPYC).", "Our DFT code, PBEsol+U relaxation, 2 runs (24 atoms, spin-polarised): 49 s (24 k-points, 6 steps) and 65 s (120 k-points, 2 steps) on 16 vCPUs.", "Our DFT code, PBEsol+U single point with band energies, 2 runs (24 atoms, 120 k-points, spin-polarised): 71 s (bands at 47 k-points) and 2.1 min (bands at 125 k-points) on 16 vCPUs (AMD EPYC).", "Our DFT code, PBEsol+U DFPT permittivity and Born charges with their ground state (24 atoms, 24 k-points, spin-polarised): 5.0 min on 16 vCPUs (AMD EPYC).", "phonopy, phonon spectrum and thermal properties from given force constants (12 atoms): 5 s on 4 vCPUs (AMD EPYC).", "Our DFT code, r²SCAN+U single point, 37 runs (spin-polarised): from 66 s (24 atoms, 48 k-points) to 3.0 min (96 atoms, 12 k-points) on 16 vCPUs (AMD EPYC), summing to 78 min.", "phonopy, phonon density of states from given force constants (12 atoms): 3 s on 4 vCPUs (AMD EPYC).", "phonopy, phonon dispersion from given force constants (12 atoms): 2 s on 4 vCPUs (AMD EPYC).", "Together these used 111 vCPU-hours."]}}